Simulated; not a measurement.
{"formula": "IrO2", "space_group": "P4_2/mnm", "property": "vacancy", "of": {"defect": "O vacancy", "charge": 0}, "method": {"name": "r²SCAN supercell, relaxed in a fixed cell", "program": "dft", "known_error": "In 25 pure metals the vacancy's energy was 0.3 eV from the measured one on average and up to 1.1 eV off, and O's in twelve oxides 0.8 eV and up to 1.9; no alloy or metallic compound was checked, and of magnetic compounds only two oxides, whose O vacancies were 0.3 and 0.9 eV too high."}, "notes": ["It is in a supercell of 72 atoms that repeats every 9.5 Å.", "In the compound the chemical potential of O is at most its element's, and wherever it is lower, the vacancy costs less by as much.", "The values leave out spin–orbit coupling."], "structure": {"cell": {"a": 4.487, "c": 3.162}, "sites": [["Ir", "2a", 0, 0, 0], ["O", "4f", 0.3086, 0.3086, 0]], "relaxed_in": "r²SCAN", "starting_structure": "a measured one from the Crystallography Open Database"}, "values": {"formation_energy_with_its_atom_put_in_its_element_eV": 3.74, "the_same_with_no_atom_moved_eV": 4.13, "element_as": "O₂ molecules", "change_of_net_moment_muB": 0.0}, "ground_state": {"method": "r²SCAN", "program": "dft", "energy_above_hull_meV_per_atom": 0, "magnetic_order": "none"}, "notes_on_the_results": {"notes": ["Relaxing moves the nearest atoms: 3 Ir by 0.13 Å inwards on average.", "A learned potential (PET-OMat) gave DFT its first guess, and found no other low minimum by pushing the atoms around this vacancy."]}, "run_times": {"this_property": ["The learned potential PET-OMat, relaxations of a supercell with a vacancy (71 atoms, 1 defect position): 37 s on 16 vCPUs (Intel Xeon).", "r²SCAN relaxation in a fixed cell, 2 runs (3×3×3 k-mesh): 6.1 min (72 atoms, 4 steps) and 10 min (71 atoms, 5 steps) on 16 vCPUs.", "r²SCAN single point, 5 runs: from 11 s (6 atoms, 2,160 k-points) to 11 min (71 atoms, 3×3×3 k-mesh, spin-polarised) on 16 vCPUs, summing to 34 min.", "r²SCAN single point (6 atoms, 324 k-points): 4 s on 4 vCPUs (AMD EPYC).", "Together these used 14 vCPU-hours.", "Its runs, timed or not, include those on the perfect crystal, but not any shared ones behind its element's energy."]}}